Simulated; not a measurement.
{"formula": "AgMgVO4", "space_group": "Pnma", "property": "point defect", "of": {"defect": "interstitial H"}, "method": {"name": "HSE06 supercell at one k-point, with the atoms held where r²SCAN left them after a search in PBEsol, and corrected for its size", "program": "VASP 6.6.1, with our DFT code for the band gap and the permittivities, and pydefect 0.10.1 for the correction", "known_error": "This sort of defect wasn't checked systematically, but donors' levels deeper than 0.1 eV were 0.3 eV from measured ones on average, and anion vacancies' 0.5 eV."}, "notes": ["Charges from +1 to −1 were calculated, in a supercell of 112 atoms whose images lie 11.6 Å apart. There, at one mean-value k-point, away from Γ, VASP relaxed twelve defect structures with PBEsol, and then, with r²SCAN, the best at each charge that the defect held. A relaxation stops, often at its first step in the second functional, once it is predicted to gain under 4 meV more in the first or 8 meV in the second, and that gain is counted. One that runs out of steps may have up to 50 meV left. The size correction (after Kumagai and Oba) uses a static permittivity of 13 to 30 by axis.", "Only its likeliest places were calculated, so a lower one may have been missed. Only the nearest neighbours are listed, so longer bonds may be left out.", "In such a compound of V, HSE06's gap may be too wide as well as too narrow, and the levels' depths err with it.", "The remaining notes are on the crystal's structure and ground state.", "r²SCAN puts Cu's and Ag's filled d levels too high, so such a compound's gap is typically 0.8 to 1.5 eV too narrow, and can close."], "values": {"host_band_gap_eV": 3.82, "stable_charges": [1, 0], "transition_levels": [{"charges": "+1/0", "above_valence_band_eV": 2.37, "below_conduction_band_eV": 1.45}]}, "structure": {"cell": {"a": 9.408, "b": 6.705, "c": 5.315}, "sites": [["Ag", "4c", 0.1507, 0.25, 0.4973], ["Mg", "4a", 0, 0, 0], ["V", "4c", 0.3218, 0.25, 0.023], ["O", "4c", 0.1348, 0.25, 0.0584], ["O", "4c", 0.3841, 0.25, 0.7141], ["O", "8d", 0.1144, 0.5516, 0.6833]], "relaxed_in": "r²SCAN", "starting_structure": "a calculated one from the Materials Project"}, "ground_state": {"method": "r²SCAN", "program": "our DFT code", "energy_above_hull_meV_per_atom": 11, "magnetic_order": "none"}, "notes_on_the_results": {"notes": ["VASP then ran HSE06 on three of the defect's structures and on the perfect cell, with the atoms held. Those are the states that were stable in r²SCAN or might become so, and the hybrid hasn't tested any other charge. The valence-band top is the perfect cell's highest level, moved by r²SCAN's step from its k-point to the true top, and the gap of 3.8 eV is HSE06's by our DFT code.", "As the Fermi level rises through the gap, the defect's charge goes from +1 to 0. (+1/0) lies 2.37 eV above the valence-band top and 1.45 eV below the conduction-band bottom. No negative state was found to be stable in the gap (though the crossing (0/−1) lies only 0.33 eV inside the conduction band).", "Counting from the valence-band top, the study from r²SCAN's energies, in the same gap, has (+1/0) at 2.76 eV; (0/−1) at 3.52 eV.", "At a charge of +1, it has 1 O at 0.99 Å. At a charge of 0, with one unpaired electron and 93% of the atoms' spin on one V, it has 1 O at 0.98 Å."]}, "run_times": {"this_property": ["Our DFT code, r²SCAN single point (28 atoms, 36 k-points): 16 s on 4 vCPUs (AMD EPYC).", "Our DFT code, HSE06 single point with band energies (28 atoms, 32 k-points, bands at 3 k-points): 2.3 min on 16 vCPUs (AMD EPYC).", "Our DFT code, r²SCAN single point with band energies (28 atoms, 64 k-points, bands at 4 k-points): 22 s on 4 vCPUs (AMD EPYC).", "Our DFT code, r²SCAN DFPT Γ-point phonons, permittivity and Born charges with their ground state (28 atoms, 48 k-points, further k-points of its own for the field's response): 2.2 min on 16 vCPUs (AMD EPYC).", "pydefect, finite-size charge corrections, 14 runs: 2 to 3 s each on 4 vCPUs (AMD EPYC), summing to 38 s.", "Its runs, timed or not, include those on the perfect crystal, and the semilocal search for the defect's structures."]}}